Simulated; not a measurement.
{"formula": "CoGaF5", "space_group": "C2/c", "property": "magnetic ordering temperature, exchange couplings and magnons", "method": {"name": "r²SCAN+U (U = 2.3 eV on Co) fit to collinear orders' energies, with a classical Monte Carlo", "program": "The DFT code and UppASD 6.0.2", "known_error": "On oxides and fluorides with a U it was mostly too low, and came within a quarter of the measured ordering temperature for 7 of 9 in our first test but only 1 of 11 in a second, where it gave 0.1 to 2 times the measured one, and it was far too high for a ferromagnetic iodide."}, "notes": ["The couplings are from the energies of collinear orders, with the relaxed crystal held. 16 runs were made, in cells of up to 28 atoms. The k-meshes have 30 to 60 points.", "The magnons are from linear spin-wave theory without anisotropy.", "The Curie–Weiss temperature is much rougher than an ordering temperature, and can have the wrong sign where couplings compete.", "A coupling's neighbours are the number of such pairs that an atom of its first site has, on average.", "With the same couplings, quantum spins S would have mean-field and Curie–Weiss temperatures (S + 1)/S times as large as these classical ones.", "With a U the couplings and magnons may still be too strong. Classical spins order too low, which can hide that in the temperature.", "The remaining notes are on the crystal's structure and ground state.", "In our tests on five chlorides and bromides, the gap in r²SCAN with a U was up to 1.5 eV too narrow. We have tested no fluoride, whose gap may be several eV too narrow.", "r²SCAN+U can choose the wrong magnetic order, or give one to a crystal that really has none."], "values": {"neel_temperature_K": 2.8, "mean_field_temperature_K": 7.5, "curie_weiss_temperature_K": -11, "model_keeps_the_order": true, "magnon_bandwidth_meV": 1.5, "fastest_magnon_speed_km_per_s": 0.78, "slowest_magnon_speed_km_per_s": 0.14, "mean_spins_with_what_they_induce_μB": {"Co": 3.0}, "chief_couplings": [{"pair": "Co–Co", "distance_Å": 3.68, "neighbours": 2, "spins": "opposed", "J_meV": -0.87}, {"pair": "Co–Co", "distance_Å": 5.0, "neighbours": 2, "spins": "opposed", "J_meV": -0.03}, {"pair": "Co–Co", "distance_Å": 5.18, "neighbours": 4, "spins": "parallel", "J_meV": -0.1}, {"pair": "Co–Co", "distance_Å": 5.44, "neighbours": 2, "spins": "opposed", "J_meV": -0.28}, {"pair": "Co–Co", "distance_Å": 6.8, "neighbours": 2, "spins": "opposed", "J_meV": 0.0}, {"pair": "Co–Co", "distance_Å": 7.32, "neighbours": 2, "spins": "parallel", "J_meV": -0.01}]}, "structure": {"cell": {"a": 8.36, "b": 6.108, "c": 7.324, "beta": 115.33}, "sites": [["Co", "4e", 0, 0.4692, 0.25], ["Ga", "4a", 0, 0, 0], ["F", "4e", 0, 0.0989, 0.25], ["F", "8f", 0.034, 0.2984, 0.9654], ["F", "8f", 0.2413, 0.0507, 0.6317]], "relaxed_in": "r²SCAN+U (U = 2.3 eV on Co)", "starting_structure": "a calculated one from the Alexandria database"}, "ground_state": {"method": "r²SCAN+U", "program": "dft", "energy_above_hull_meV_per_atom": 57, "magnetic_order": "antiferromagnetic"}, "notes_on_the_results": {"notes": ["They are fitted to E = −Σ J e·e over pairs of unit vectors, so a positive J favours parallel spins. There are 7 couplings, out to 7.3 Å, which take in those of longer bonds. Of the couplings, 1 is too small to tell from none, and taken as none. The fit has no separate term for one bond within that reach, at 7.15 Å, so its coupling is either missing or taken in by others. The fit misses the energies by 0.00 meV per spin, where those energies span 2.4 meV per spin.", "All of one atom's couplings add up to: Co +1.94 meV. In such a sum each counts as positive where it favours this order. In the model, parallel spins lie 2.4 meV per spin above this order, with the structure held.", "In the model this order is stable against every small turn, so no spiral, canting or other order lies lower."]}, "run_times": {"this_property": ["r²SCAN+U single point, 2 runs (14 atoms, 60 k-points, spin-polarised): 16 to 22 s each on 4 vCPUs (AMD EPYC).", "r²SCAN+U single point, 14 runs (28 atoms, 30 k-points, spin-polarised): 10 to 18 s each on 16 vCPUs (AMD EPYC), summing to 2.9 min.", "UppASD, classical Heisenberg Monte Carlo temperature scan with the model's ground state and spin waves (2 spins and 14 couplings per cell, supercells of some thousands of spins): 18 s on 16 vCPUs (Intel Xeon).", "Together these used 54 vCPU-minutes."]}}